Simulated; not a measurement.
{"formula": "RbMoO3(IO3)", "space_group": "Pna2_1", "property": "doping limits", "method": {"name": "r²SCAN supercells of the charged native defects, at one k-point, corrected for their size, and set against HSE06's band edges", "program": "VASP 6.6.1, with our DFT code for the band edges and the permittivity, and pydefect 0.10.1 for the correction", "known_error": "Where two crystals' limits differed by 0.75 eV or more, the one with the lower value had reached the higher measured carrier density in 26 of 26 p-type pairs, mostly against three oxides, and 36 of 47 n-type ones, and in wide gaps the limits can be too hopeful by 0.7 eV or more."}, "notes": ["The limits are from vacancies of Rb, Mo, I and O; the vacancy of a whole IO₃ ion; interstitial Rb, Mo, I and O; the antisites O on Rb, O on I, O on Mo, Rb on O, I on O, I on Rb, Mo on O, Mo on Rb, Mo on I and I on Mo. Of the sites of O, only three were calculated. Net charges are in brackets, with any spin. With its electrons paired, each is taken at its usual charges, or, if it has none, at growing charges of both signs, up to one that is too great for it, and beyond 4 only as far as its ions' full charges lead. Unpaired electrons are tried where one of those states has a level for them. A listed state needn't be the defect's stable one anywhere in the gap, and at a high charge may include carriers that the host traps beside it. No molecular ion was calculated as an interstitial. The supercell has 72 atoms, and its images lie 10.7 Å apart. There, at one mean-value k-point, away from Γ, VASP relaxed 168 defect structures with PBEsol, and then, with r²SCAN, each defect's best at each charge that it held. A relaxation stops, often at its first step in the second functional, once it is predicted to gain under 4 meV more in the first or 8 meV in the second, and that gain is counted. One that runs out of steps may have up to 50 meV left. The size correction (after Kumagai and Oba) uses a static permittivity of 9 to 22 by axis.", "A limit is the Fermi level at which the first of these native defects costs nothing, and says nothing of whether a dopant dissolves or is shallow. The growth may be as rich in I as the element is at 0 K, and isn't limited by the hot gas.", "The remaining notes are on the crystal's structure and ground state.", "The gap in r²SCAN is typically 20 to 30% too narrow, by our tests."], "values": {"host_band_gap_eV": 3.76, "p_type_limit_above_valence_band_eV": null, "n_type_limit_below_conduction_band_eV": 1.06, "growth_for_these_limits": "the one that needs the least gas"}, "structure": {"cell": {"a": 7.744, "b": 10.315, "c": 7.38}, "sites": [["Rb", "4a", 0.0198, 0.1193, 0], ["Mo", "4a", 0.0073, 0.4697, 0.2326], ["I", "4a", 0.2219, 0.7407, 0.0678], ["O", "4a", 0.0611, 0.5183, 0.9744], ["O", "4a", 0.0717, 0.1556, 0.5623], ["O", "4a", 0.1319, 0.6516, 0.6687], ["O", "4a", 0.1359, 0.6596, 0.2705], ["O", "4a", 0.2016, 0.3916, 0.2653], ["O", "4a", 0.2193, 0.39, 0.684]], "relaxed_in": "r²SCAN", "starting_structure": "a measured one from the Crystallography Open Database"}, "ground_state": {"method": "r²SCAN", "program": "our DFT code", "energy_above_hull_meV_per_atom": 0, "magnetic_order": "none"}, "notes_on_the_results": {"notes": ["Aligned by the mean electrostatic potential, HSE06's valence-band top lies 0.61 eV below r²SCAN's, and its conduction-band bottom 0.32 eV above r²SCAN's, whose gap is 2.83 eV with the supercell's settings. These values leave out spin–orbit coupling, which hardly changes the ground state's gap. HSE06 can make a gap this wide too narrow, and both limits too hopeful. In our tests the limits were up to 0.7 eV too hopeful in main-group oxides and nitrides, and the gaps fell shortest in salts, while those of titanates and a tantalate were about right. The chemical potentials are bounded by the crystal's competing phases, calculated in our DFT code with r²SCAN at 0 K, and by O₂ at 1000 K and 1 bar, with free energies from CODATA and the NIST-JANAF tables. Any lower form of its own formula is ignored.", "p-type limit: not settled, since the whole cell rearranged around interstitial Mo (6+), I on O (5+), I on O (7+), one form of I on Rb (4+) and Mo on Rb (5+), which might pin first. The structures that did settle put it at 1.52 eV or more, counted from the valence-band top into the gap. With the Fermi level at that value, the O vacancy (2+) costs nothing. This is with chemical potentials, counted from the elements at 0 K, of −3.69 eV for Rb, −7.11 eV for Mo, 0.00 eV for I and −0.45 eV for O, in equilibrium with elemental I, solid Rb₂Mo₃O₁₀ from the Materials Project and solid RbIO₃ from the Materials Project. By these energies the crystal can't form from O₂ at 1000 K and 1 bar (−1.10 eV for O), so the growth that needs the least of that gas is taken, whether or not it is the best. For p-type doping it is usually the worst.", "In that growth, with the Fermi level at the valence-band top, the formation energies, in the order in which the donors would pin it, are −3.04 eV for the O vacancy (2+), −3.47 eV for the O vacancy (3+, spin 1/2), −1.14 eV for Mo on I (+), −4.49 eV for I on Rb (4+), −3.06 eV for I on O (3+), −5.09 eV for interstitial I (5+), −3.83 eV for I on O (4+, spin 1/2), −2.84 eV for Rb on O (3+), −2.27 eV for I on Rb (3+, spin 1/2), −0.55 eV for the IO₃ vacancy (+), −3.03 eV for Mo on O (6+), −0.91 eV for I on O (2+, spin 1/2), −1.55 eV for Mo on O (5+, spin 1/2), −0.23 eV for interstitial Rb (+), −0.41 eV for Rb on O (2+, spin 1/2), −0.20 eV for Mo on O (4+), −0.03 eV for I on O (+), 0.88 eV for O on Rb (2+, spin 1/2), 2.04 eV for Mo on O (3+, spin 1/2), 1.95 eV for O on I (2+, spin 1/2), 1.41 eV for Rb on O (+), 4.24 eV for O on Mo (3+, spin 1/2), 3.72 eV for Mo on O (2+), 4.05 eV for O on Mo (2+), 2.24 eV for O on Rb (+), 3.15 eV for O on I (+, spin 1) and 5.46 eV for O on Mo (+, spin 1/2). Where a defect costs more at a greater charge, by these energies it never takes that charge with the Fermi level in the gap. For O on Rb (3+), O on I (3+), O on Mo (4+), I on O (6+), a lower form of Mo on O (2+), a lower form of Mo on O (4+), a lower form of Mo on O (6+), Mo on O (8+) and Mo on O (7+) there is only a rough estimate from PBEsol, by which each would pin the Fermi level later. Around the O vacancy (2+), one O atom nearby moves 2.0 Å, to lie between two empty sites, and then has 2 Mo at 1.87 to 1.97 Å.", "n-type limit: 1.06 eV, counted from the conduction-band bottom into the gap. With the Fermi level there, I on Mo (−) costs nothing. This is in the same growth.", "In that growth, with the Fermi level at the conduction-band bottom, the formation energies, in the order in which the acceptors would pin it, are −1.06 eV for I on Mo (−), −0.73 eV for the Rb vacancy (−), −2.44 eV for the I vacancy (5−), −0.94 eV for interstitial O (2−), −1.21 eV for the I vacancy (4−, spin 1/2), −0.55 eV for O on I (5−), −0.33 eV for O on I (4−, spin 1/2), 0.22 eV for O on Mo (4−), 0.22 eV for O on Mo (3−, spin 1/2), 0.57 eV for O on I (3−), 1.42 eV for O on I (2−, spin 1/2), 1.71 eV for O on Mo (2−), 1.97 eV for I on O (2−, spin 1/2), 1.27 eV for O on Rb (−), 1.30 eV for interstitial O (−, spin 1/2), 3.30 eV for Rb on O (2−, spin 1/2), 1.86 eV for I on O (−), 3.33 eV for Rb on O (−) and 3.59 eV for O on I (−, spin 1). Where a defect costs more at a greater charge, by these energies it never takes that charge with the Fermi level in the gap. For the Mo vacancy (6−), Rb on O (3−), Mo on O (2−) and Mo on O (4−) there is only a rough estimate from PBEsol, by which each would pin the Fermi level later. I on Mo (−) has 4 O at 1.78 to 2.14 Å, where Mo had 4 O at 1.72 to 2.01 Å.", "O on Rb (3−), O on Rb (2−), O on I (7−), O on I (6−), O on Mo (6−), O on Mo (5−) and I on O (3−) are left out, since each doesn't hold that charge here, and gives electrons to the conduction band or to distant atoms. Whether a defect holds a charge was tested only in PBEsol or r²SCAN, so a state that is left out might be held with the Fermi level between r²SCAN's band edge and HSE06's. One of the runs for O on Rb (3−) gave no usable energy, so a cheaper form may have been missed. A hole or an electron in a wide orbital that is made of a band's own states is taken to move with that band's edge from r²SCAN to HSE06. The formation energies above include that change, which is 0.61 eV for O on Mo (3+, spin 1/2), 0.32 eV for Rb on O (2−, spin 1/2) and 0.32 eV for I on O (2−, spin 1/2)."]}, "run_times": {"this_property": ["Our DFT code, r²SCAN single point (36 atoms, 3×3×3 k-mesh): 49 s on 4 vCPUs (Intel Xeon).", "Our DFT code, HSE06 single point with band energies (36 atoms, 3×3×3 k-mesh, bands at 2 k-points): 3.5 min on 32 vCPUs (Intel Xeon).", "Our DFT code, r²SCAN single point with band energies (36 atoms, 32 k-points, bands at 4 k-points): 21 s on 16 vCPUs (Intel Xeon).", "Our DFT code, r²SCAN DFPT Γ-point phonons, permittivity and Born charges with their ground state (36 atoms, 36 k-points, further k-points of its own for the field's response): 7.3 min on 16 vCPUs (Intel Xeon).", "pydefect, finite-size charge corrections, 217 runs: 2 to 3 s each on 4 vCPUs, summing to 7.6 min.", "Its runs, timed or not, include those on the perfect crystal, and any on an element, but not those behind its hull of competing phases."]}}